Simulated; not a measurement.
{"formula": "Cs2Tl3Cl5", "space_group": "C2/m", "property": "effective masses", "method": {"name": "r²SCAN+rVV10 without spin–orbit coupling or phonons, as the bare bands' conductivity masses, averaged over each edge's carriers at 300 K", "program": "The DFT code and BoltzTraP2 26.3.1"}, "notes": ["A carrier's mass is the harmonic mean over directions.", "The distance to the next band is the least at one k-point, among the states within 0.1 eV of the edge.", "Spin–orbit coupling on its heavy atoms can change the masses markedly.", "Coordinates of k are in the reciprocal axes of the conventional cell.", "The remaining notes are on the crystal's structure and ground state.", "Without spin–orbit coupling, the gap in r²SCAN+rVV10 of a halide of Tl or Pb is typically about 10% too narrow.", "With spin–orbit coupling a gap in r²SCAN+rVV10 is usually too narrow, so it needn't be nearer the real one than the gap without."], "caution": "Some of these results are doubtful; see the notes after them.", "values": {"electron_mass_mₑ": 0.97, "electron_masses_by_direction_mₑ": {"along b": 0.54, "at 2° from c": 1.0, "at 2° from the normal to the bc plane": 4.3}, "electron_density_of_states_mass_mₑ": 1.7, "effective_density_of_conduction_states_at_300_K_per_cm3": 5.6e+19, "conduction_bottom_at": "zone-boundary point k = (0.5, 0.5, 0)", "distance_to_the_next_conduction_band_eV": 0.32, "hole_mass_mₑ": 3.2, "hole_masses_by_direction_mₑ": {"at 6° from the normal to the bc plane": 1.4, "along b": 6.8, "at 6° from c": 11}, "hole_density_of_states_mass_mₑ": 6.9, "effective_density_of_valence_states_at_300_K_per_cm3": 4.5e+20, "valence_top_at": "zone-boundary point k = (0.5, 0.5, 0)", "distance_to_the_next_valence_band_eV": 0.17}, "structure": {"cell": {"a": 16.777, "b": 4.461, "c": 11.857, "beta": 126.5}, "sites": [["Cs", "4i", 0.1674, 0, 0.7657], ["Tl", "2a", 0, 0, 0], ["Tl", "4i", 0.3875, 0, 0.6307], ["Cl", "2d", 0, 0.5, 0.5], ["Cl", "4i", 0.2067, 0, 0.3051], ["Cl", "4i", 0.4036, 0, 0.0802]], "relaxed_in": "r²SCAN+rVV10", "starting_structure": "a calculated one from the Alexandria database"}, "ground_state": {"method": "r²SCAN+rVV10", "program": "dft", "energy_above_hull_meV_per_atom": 52, "magnetic_order": "none"}, "notes_on_the_results": {"on_the_method": {"known_error": "We have no test on bands as narrow as its holes', whose masses depend strongly on the functional, and whose real carriers often hop as small polarons."}}, "run_times": {"this_property": ["r²SCAN+rVV10 single point with band energies, 5 runs (10 atoms, 30 k-points): from 7 s (bands at 261 k-points) to 15 s (bands at 275 k-points) on 16 vCPUs, summing to 50 s.", "BoltzTraP2, band interpolation and Boltzmann transport (10 atoms, 4 bands, 554 irreducible k-points): 5 s on 4 vCPUs (Intel Xeon).", "Together these used 14 vCPU-minutes."]}}